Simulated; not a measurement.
{"formula": "MoMnNi6", "space_group": "P4/mmm", "property": "orbital make-up of the electronic states", "method": {"name": "r²SCAN, with Löwdin's projections of the states", "program": "our DFT code", "known_error": "In our tests on 61 crystals, our DFT code and VASP agreed within 0.05 eV on a centre and 1 point on a share nine times in ten, but another choice of orbitals often changes a share by 10 to 60% of itself, and typically moves a centre by 0.1 eV, or by 0.3 for an early metal's d and 0.7 for a metal's p."}, "notes": ["Our DFT code projects the states on free atoms' orbitals, made orthogonal by Löwdin's method, and our own script averages over energy, so counts and shares are approximate.", "A shell's centre is the mean energy of the middle 80% of its filled states, over all its element's atoms, and its marks are the means around their 10% and 90% points. Its count includes its share of the bonds, so a formally empty shell has one too.", "Energies are from the Fermi level, and states are counted down to −12 eV, or −17 for Mo 4d. A shell may have gaps between its marks, so its centre is a mean and needn't be a level. Weight in a distant band can pull a mark far out, and the centre too.", "Densities of states are of both spins, and are converged to about 5%, except beside narrow peaks and in dips. Those at the Fermi level are averaged over about 0.1 eV, so beside a steep edge they take in its tail.", "The rest of the states lies in shells that aren't named, such as most elements' outer s, or in no orbital, as between the atoms. Most metals' empty p shells aren't projected on, so their neighbours' counts and shares take in part of that weight.", "The remaining notes are on the crystal's structure and ground state.", "r²SCAN can give a metal moments that are too large, or that the real one lacks, and can choose the wrong order."], "caution": "The crystal's structure or ground state is in some doubt; see the notes after the results.", "values": {"filled_shells": {"Mo 4d": {"electrons_per_atom": 5.4, "centre_eV": -3.85, "lower_mark_eV": -5.7, "upper_mark_eV": -1.2}, "Mn 3d": {"electrons_per_atom": 5.6, "centre_eV": -2.98, "lower_mark_eV": -4.9, "upper_mark_eV": -1.1}, "Ni 3d": {"electrons_per_atom": 8.8, "centre_eV": -2.36, "lower_mark_eV": -4.3, "upper_mark_eV": -0.9}}, "states_at_the_fermi_level_per_eV_per_atom": 0.36, "mean_states_per_eV_per_atom_in_ranges_from_the_fermi_level": {"−1.5 to 0 eV": 1.33, "−0.3 to 0 eV": 0.47, "0 to 0.3 eV": 0.85, "0 to 1.5 eV": 0.87}, "shares_at_the_fermi_level_percent": {"Ni 3d": 55, "Mo 4d": 31, "Mn 3d": 2, "the rest": 12}, "states_at_the_fermi_level_per_eV_per_atom_of_its_element": {"Mo 4d": 0.91, "Mn 3d": 0.052, "Ni 3d": 0.27}}, "structure": {"cell": {"a": 3.577, "c": 7.135}, "sites": [["Mo", "1a", 0, 0, 0], ["Mn", "1b", 0, 0, 0.5], ["Ni", "1c", 0.5, 0.5, 0], ["Ni", "1d", 0.5, 0.5, 0.5], ["Ni", "4i", 0, 0.5, 0.2468]], "relaxed_in": "r²SCAN", "starting_structure": "a calculated one from the Alexandria database"}, "ground_state": {"method": "r²SCAN", "program": "our DFT code", "energy_above_hull_meV_per_atom": 36, "magnetic_order": "antiferromagnetic", "kind_of_order_is_decided_in_this_method": false}, "notes_on_the_results": {"notes": ["Within 1.5 eV of the Fermi level the density of states, per eV and atom and averaged over about 0.1 eV, is highest (2.34) at the lower end of that range. Within 1.5 eV of the Fermi level it is lowest (0.33) at −0.05 eV.", "The remaining notes are on the crystal's structure and ground state.", "The magnetic order is undecided, since the lowest states are too close to rank with confidence."]}, "run_times": {"this_property": ["Our DFT code, r²SCAN single point with density of states (16 atoms, 300 k-points, 1,620-point k-mesh for the density of states, spin-polarised): 46 s on 16 vCPUs (AMD EPYC)."]}}